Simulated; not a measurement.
{"material": "amorphous Si₈₅Mg₁₅ oxide", "nominal_atomic_percent": {"Mg": 5.26, "O": 64.91, "Si": 29.82}, "how_its_cells_were_made": "The learned potential PET-MAD-S 1.6 cooled 6 melts of about 101 atoms (starting temperature 4200 to 4500 K) at 92 to 98 K/ps, with its pressure corrected to DFT's, to 45% of their starting temperature, and then to 300 K in a few ps. VASP, in r²SCAN+rVV10 without spin, then relaxed each glass's atoms and volume at 0 K. Springs kept the hot anions from pairing. So fast a quench leaves more disorder than a real glass has, and the composition may really crystallise or unmix.", "cell": "Number 4 of 6. One cell's values scatter about the glass's.", "atoms_in_the_cell": {"Mg": 5, "O": 65, "Si": 30}, "structure": {"method": "A learned potential's quench, last relaxed in r²SCAN+rVV10 by our DFT code.", "cubic_cell_side_angstrom": 11.317, "positions_angstrom": {"Mg": [[9.67, 7.42, 6.87], [9.61, 7.28, 3.92], [0.17, 5.04, 1.03], [11.27, 5.04, 9.39], [1.79, 0.21, 7.11]], "O": [[9.73, 8.59, 2.08], [8.29, 4.85, 3.65], [3.35, 10.04, 6.43], [2.19, 1.85, 8.54], [10.23, 4.57, 10.98], [7.87, 9.73, 6.0], [3.32, 8.62, 9.39], [2.89, 7.15, 0.65], [7.09, 5.46, 8.73], [1.42, 5.39, 10.75], [1.63, 8.18, 7.5], [1.55, 10.52, 8.68], [5.98, 5.17, 6.41], [9.58, 6.07, 5.55], [10.56, 10.96, 0.96], [7.74, 0.93, 5.2], [0.64, 1.56, 6.55], [10.62, 3.85, 4.83], [0.86, 8.93, 1.13], [5.35, 9.76, 7.93], [10.43, 8.47, 5.27], [1.74, 3.51, 4.05], [3.37, 9.58, 1.27], [5.33, 0.17, 5.73], [2.07, 4.78, 1.77], [8.38, 3.94, 1.27], [0.9, 1.28, 10.91], [0.61, 8.36, 9.88], [10.37, 6.68, 8.6], [2.07, 7.75, 2.99], [8.05, 6.58, 1.48], [10.29, 5.74, 2.36], [5.08, 7.11, 8.06], [8.07, 3.33, 10.03], [7.41, 7.39, 6.83], [5.44, 2.61, 0.88], [1.14, 10.01, 5.65], [5.56, 8.82, 5.47], [9.77, 2.0, 0.23], [1.37, 4.04, 6.65], [10.05, 11.1, 5.4], [6.73, 3.0, 7.79], [0.03, 10.13, 3.34], [3.86, 0.72, 1.77], [5.81, 2.75, 5.37], [8.24, 3.77, 5.95], [5.87, 8.52, 10.14], [2.88, 7.74, 5.33], [11.26, 3.3, 8.68], [5.55, 10.71, 0.22], [4.0, 3.13, 2.89], [3.45, 5.58, 3.8], [9.6, 9.12, 8.6], [7.75, 7.81, 4.15], [1.06, 5.91, 4.74], [3.24, 0.14, 10.58], [7.52, 9.05, 0.76], [4.13, 4.93, 0.23], [8.66, 0.16, 7.64], [3.14, 2.68, 10.81], [7.66, 10.48, 9.88], [10.14, 0.08, 9.77], [5.44, 3.64, 9.81], [5.88, 1.28, 3.28], [9.56, 7.81, 10.92]], "Si": [[2.86, 4.21, 3.14], [7.14, 8.39, 5.46], [2.33, 8.38, 1.51], [6.68, 3.69, 6.33], [10.7, 0.77, 11.11], [2.32, 1.44, 10.13], [2.21, 8.89, 6.18], [6.38, 6.3, 7.52], [8.59, 11.17, 6.06], [9.2, 4.63, 5.0], [1.78, 8.99, 8.93], [9.13, 3.45, 11.23], [4.83, 1.93, 2.23], [6.65, 9.72, 10.9], [10.39, 7.98, 9.54], [0.82, 4.3, 5.15], [4.99, 10.04, 6.37], [2.67, 5.58, 0.39], [10.96, 9.69, 1.85], [6.87, 3.87, 9.13], [2.36, 6.72, 4.2], [8.99, 10.63, 8.97], [3.98, 10.93, 0.6], [4.54, 3.42, 11.1], [6.19, 1.26, 4.88], [4.86, 8.51, 8.88], [8.75, 5.24, 2.15], [11.0, 9.91, 4.91], [0.93, 2.71, 7.6], [8.68, 7.97, 0.96]]}}, "density": {"method": "The volume that VASP's r²SCAN+rVV10 gave after the learned potential's quench.", "known_error": "It was 4% from the measured density (root mean square) in 45 oxide glasses and dense films.", "g_per_cm3": 2.3}, "thermal_conductivity": {"method": "Calculated by the harmonic theory of Allen and Feldman, in r²SCAN+rVV10 without spin, by our plane-wave PAW DFT code. That relaxed the cell's atoms again at its volume, to 0.003 eV/Å, and found its force constants by perturbation theory, at 500 eV and Γ. They were interpolated to 4×4×4 wavevectors, with the long-ranged forces of the Born charges. A mode's diffusivity sums its couplings to the others by the heat flux, and we gave that sum's delta function a Gaussian's standard deviation of 1.5 meV, which is four spacings of the lower half of the modes. The modes have Bose–Einstein statistics, and the structure is frozen at every temperature. Anharmonicity, the long free paths of sound waves, any electrons' heat and a film's interfaces are left out.", "known_error": "It usually reads low, and it failed its check on films. For about 55 bulk oxide glasses at room temperature, it gave a median 0.8 of the measured value, and 0.65 to 1.1 for eight in ten. About a quarter of those were measured as diffusivities, which we multiplied by our own heat capacities. For 19 oxide and nitride films the median was 0.8 too, but that range was 0.5 to 1.6, and it predicted the changes between one laboratory's films no better than assuming none. In–Zn and In–Ga–Zn oxides read 0.45 to 0.75, and no oxide of Hf or Zr could be checked. Other temperatures are nearly unchecked, and the cold values can be much lower still, as Si₃N₄'s was at 100 K.", "at_300_k_w_per_m_k": 0.942, "along_x_y_and_z_at_300_k_w_per_m_k": [0.907, 0.958, 0.962], "by_temperature_w_per_m_k": {"100 K": 0.472, "150 K": 0.656, "200 K": 0.783, "250 K": 0.874, "300 K": 0.942, "400 K": 1.03, "500 K": 1.09, "600 K": 1.13}}, "dielectric_response": {"method": "Perturbation theory in r²SCAN+rVV10 by our DFT code, on a shifted 2×2×2 mesh, with the ions' part from the harmonic modes at Γ. One soft mode can dominate that part in a cell.", "known_error": "These weren't themselves checked against measurements. In 356 oxide cells both constants were a median 2% above those of a method in VASP, whose static constant erred by about 25% against measured oxides. That one was 1.6 to 1.8 times too high for five of nine films with much La or Zr, and only 0.4 to 0.6 of the four highest measured constants, those of Nb₂O₅, SrTa₂O₆, LaLuO₃ and a bismuth borate.", "electronic_dielectric_constant": 2.21, "static_dielectric_constant": 4.33, "mean_born_charges_e": {"Mg": 1.93, "O": -1.62, "Si": 3.18}}, "run_times": ["r²SCAN+rVV10 relaxation, perturbation theory with a field and Allen–Feldman sums in our DFT code (100 atoms): 431 s on 16 vCPUs (AMD EPYC)."]}